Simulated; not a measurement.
{"material": "Si₀.₆₅₆₂₅Ge₀.₃₄₃₇₅/Si₀.₉₆₈₇₅Ge₀.₀₃₁₂₅ on Si(001)", "family": "junctions of silicon, germanium and tin", "design": {"substrate": "Si", "face": "001", "first": "Si0.65625Ge0.34375", "second": "Si0.96875Ge0.03125"}, "junction": "Si₀.₆₅₆₂₅Ge₀.₃₄₃₇₅/Si₀.₉₆₈₇₅Ge₀.₀₃₁₂₅ on Si(001)", "substrate": "Si", "face": "001", "method": "VASP. Each layer is strained to the substrate's lattice and relaxed in r²SCAN+rVV10. Its band edges are HSE06's, plus the shift that spin–orbit coupling gives the valence edge in r²SCAN. A superlattice of the two, relaxed in r²SCAN, lines them up. An alloy's conduction edge is the centre of its lowest unfolded valley. Its valence edge comes from the centre of its cell's three top levels, split again by the standard three-band formula, with its parents' calculated splitting under this strain and the cell's own strength of spin–orbit coupling.", "check_against_measurements": {"summary": "Against 19 measured junctions on (001), the barrier for holes missed by 0.10 eV on average, which passed narrowly. Most were measured by only one laboratory each, 17 have pure silicon as one side, and only three differ in tin, by up to 10%. The four barriers for electrons all join silicon to alloys with at most 35% germanium, so those in germanium-rich or tin alloys are unchecked, as are junctions of germanium with its tin alloys, the (110) face and the gaps.", "properties": {"barrier for holes": {"bar": "met", "least_change_taken_as_resolved": "0.2 eV"}, "barrier for electrons": {"bar": "missed, with only four measured junctions against the six needed, though those were 0.05 eV off on average", "least_change_taken_as_resolved": "0.2 eV"}}}, "limits": "The atoms are at rest and the interfaces abrupt. Each layer is taken as coherent and uniform, whether or not it could be grown so. This method's gaps are mostly too small, by up to about 0.3 eV in cubic III–V compounds, 0.5 in cubic II–VI ones and 0.9 in ZnO, so it can close a narrow gap that is really open. Against the centre of the top levels in cells of 256 atoms, in r²SCAN without spin–orbit coupling, an alloy's valence edge was mostly within 0.04 eV, but up to 0.12 too low in alloys of very unlike anions, whose highest, partly localised level lay up to 0.18 above it. The small cell also mixes the valleys, so the conduction edge can lie 0.3 eV above the cell's lowest level, and is then uncertain by about 0.1.", "definition": "A barrier is the step in energy that a carrier meets in passing from the first layer into the second, as the mean of the superlattice's two interfaces. For electrons it is the second layer's conduction edge less the first's, and for holes the first layer's valence edge less the second's.", "barriers_eV": {"HSE06": {"electrons": -0.103, "holes": 0.297}, "HSE06 with spin–orbit coupling": {"electrons": -0.103, "holes": 0.325}}, "alignment_as_calculated": "of type II, with electrons in the second layer and holes in the first, whose edges lie 0.77 eV apart, though its smaller barrier is near enough to zero for the method's error to change the type", "first_layer": {"material": "Si0.65625Ge0.34375", "cell": "one special quasirandom structure of 32 atoms", "unstrained_a_by_Vegards_law_A": 5.507, "mean_strain_in_plane_percent": -1.36, "strain_along_growth_axis_percent": 0.82, "mean_tensile_stress_in_plane_GPa": -2.2, "mean_bond_lengths_A": {"Ge–Ge": 2.421, "Si–Ge": 2.379, "Si–Si": 2.346}, "band_gap_eV": {"HSE06": 0.922, "HSE06 with spin–orbit coupling": 0.875}, "HSE06_valleys_above_conduction_edge_eV": {"Δ": [0.0, 0.0, 0.18], "X": [0.13, 0.13, 0.27], "L": [0.77, 0.76, 0.75, 0.77], "Γ": [2.11]}, "splitting_of_top_two_valence_bands_from_its_parents_under_this_strain_eV": 0.068, "small_cells_own_highest_level_above_the_valence_edge_eV": -0.002, "structure_before_relaxing": {"cell_A": [[7.682, 0.0, 0.0], [0.0, 7.682, 0.0], [0.0, 0.0, 11.157]], "symbols": ["Si", "Si", "Si", "Ge", "Si", "Si", "Si", "Si", "Ge", "Ge", "Ge", "Si", "Ge", "Si", "Si", "Si", "Si", "Ge", "Ge", "Si", "Si", "Si", "Si", "Ge", "Ge", "Si", "Ge", "Si", "Si", "Si", "Ge", "Si"], "positions_A": [[0.0, 0.0, 0.697], [1.92, 0.0, 2.092], [1.92, 1.92, 3.487], [0.0, 1.92, 4.881], [0.0, 0.0, 6.276], [1.92, 0.0, 7.67], [1.92, 1.92, 9.065], [0.0, 1.92, 10.46], [0.0, 3.841, 0.697], [1.92, 3.841, 2.092], [1.92, 5.762, 3.487], [0.0, 5.762, 4.881], [0.0, 3.841, 6.276], [1.92, 3.841, 7.67], [1.92, 5.762, 9.065], [0.0, 5.762, 10.46], [3.841, 0.0, 0.697], [5.762, 0.0, 2.092], [5.762, 1.92, 3.487], [3.841, 1.92, 4.881], [3.841, 0.0, 6.276], [5.762, 0.0, 7.67], [5.762, 1.92, 9.065], [3.841, 1.92, 10.46], [3.841, 3.841, 0.697], [5.762, 3.841, 2.092], [5.762, 5.762, 3.487], [3.841, 5.762, 4.881], [3.841, 3.841, 6.276], [5.762, 3.841, 7.67], [5.762, 5.762, 9.065], [3.841, 5.762, 10.46]]}, "structure_after_relaxing": {"cell_A": [[7.682, 0.0, 0.0], [0.0, 7.682, 0.0], [0.0, 0.0, 11.105]], "symbols": ["Si", "Si", "Si", "Ge", "Si", "Si", "Si", "Si", "Ge", "Ge", "Ge", "Si", "Ge", "Si", "Si", "Si", "Si", "Ge", "Ge", "Si", "Si", "Si", "Si", "Ge", "Ge", "Si", "Ge", "Si", "Si", "Si", "Ge", "Si"], "positions_A": [[0.033, 0.007, 0.662], [1.925, 0.021, 2.061], [1.949, 1.885, 3.474], [0.029, 1.89, 4.866], [0.002, -0.021, 6.277], [1.921, -0.007, 7.635], [1.9, 1.914, 8.992], [0.001, 1.896, 10.369], [-0.017, 3.835, 0.662], [1.92, 3.821, 2.112], [1.921, 5.802, 3.504], [0.0, 5.789, 4.894], [0.01, 3.862, 6.278], [1.944, 3.847, 7.666], [1.927, 5.768, 9.018], [0.028, 5.786, 10.396], [3.809, -0.02, 0.678], [5.759, -0.009, 2.031], [5.731, 1.934, 3.473], [3.812, 1.915, 4.888], [3.837, 0.006, 6.261], [5.761, 0.019, 7.609], [5.782, 1.905, 8.991], [3.841, 1.891, 10.373], [3.859, 3.864, 0.68], [5.763, 3.849, 2.083], [5.761, 5.748, 3.503], [3.841, 5.765, 4.915], [3.829, 3.833, 6.262], [5.737, 3.82, 7.64], [5.755, 5.775, 9.019], [3.813, 5.79, 10.401]]}}, "second_layer": {"material": "Si0.96875Ge0.03125", "cell": "one special quasirandom structure of 32 atoms", "unstrained_a_by_Vegards_law_A": 5.439, "mean_strain_in_plane_percent": -0.13, "strain_along_growth_axis_percent": 0.04, "mean_tensile_stress_in_plane_GPa": -0.2, "mean_bond_lengths_A": {"Si–Ge": 2.384, "Si–Si": 2.351}, "band_gap_eV": {"HSE06": 1.116, "HSE06 with spin–orbit coupling": 1.097}, "HSE06_valleys_above_conduction_edge_eV": {"Δ": [0.0, 0.0, 0.01], "X": [0.12, 0.12, 0.14], "L": [1.07, 1.07, 1.07, 1.07], "Γ": [2.16]}, "splitting_of_top_two_valence_bands_from_its_parents_under_this_strain_eV": 0.011, "small_cells_own_highest_level_above_the_valence_edge_eV": -0.001, "structure_before_relaxing": {"cell_A": [[7.682, 0.0, 0.0], [0.0, 7.682, 0.0], [0.0, 0.0, 10.891]], "symbols": ["Si", "Si", "Si", "Si", "Si", "Si", "Si", "Si", "Si", "Si", "Si", "Si", "Si", "Si", "Si", "Si", "Si", "Si", "Si", "Si", "Si", "Si", "Si", "Si", "Si", "Si", "Si", "Si", "Si", "Ge", "Si", "Si"], "positions_A": [[0.0, 0.0, 0.681], [1.92, 0.0, 2.042], [1.92, 1.92, 3.403], [0.0, 1.92, 4.765], [0.0, 0.0, 6.126], [1.92, 0.0, 7.488], [1.92, 1.92, 8.849], [0.0, 1.92, 10.21], [0.0, 3.841, 0.681], [1.92, 3.841, 2.042], [1.92, 5.762, 3.403], [0.0, 5.762, 4.765], [0.0, 3.841, 6.126], [1.92, 3.841, 7.488], [1.92, 5.762, 8.849], [0.0, 5.762, 10.21], [3.841, 0.0, 0.681], [5.762, 0.0, 2.042], [5.762, 1.92, 3.403], [3.841, 1.92, 4.765], [3.841, 0.0, 6.126], [5.762, 0.0, 7.488], [5.762, 1.92, 8.849], [3.841, 1.92, 10.21], [3.841, 3.841, 0.681], [5.762, 3.841, 2.042], [5.762, 5.762, 3.403], [3.841, 5.762, 4.765], [3.841, 3.841, 6.126], [5.762, 3.841, 7.488], [5.762, 5.762, 8.849], [3.841, 5.762, 10.21]]}, "structure_after_relaxing": {"cell_A": [[7.682, 0.0, 0.0], [0.0, 7.682, 0.0], [0.0, 0.0, 10.882]], "symbols": ["Si", "Si", "Si", "Si", "Si", "Si", "Si", "Si", "Si", "Si", "Si", "Si", "Si", "Si", "Si", "Si", "Si", "Si", "Si", "Si", "Si", "Si", "Si", "Si", "Si", "Si", "Si", "Si", "Si", "Ge", "Si", "Si"], "positions_A": [[0.003, 0.0, 0.685], [1.92, 0.0, 2.04], [1.92, 1.917, 3.396], [0.004, 1.917, 4.756], [0.001, -0.0, 6.122], [1.92, 0.0, 7.482], [1.92, 1.92, 8.841], [0.004, 1.917, 10.207], [-0.0, 3.841, 0.68], [1.92, 3.841, 2.04], [1.92, 5.765, 3.396], [0.004, 5.765, 4.756], [0.024, 3.841, 6.102], [1.92, 3.841, 7.481], [1.92, 5.762, 8.841], [0.004, 5.765, 10.207], [3.838, 0.0, 0.685], [5.762, 0.0, 2.041], [5.762, 1.921, 3.401], [3.837, 1.917, 4.756], [3.84, -0.0, 6.122], [5.762, -0.0, 7.483], [5.762, 1.897, 8.862], [3.837, 1.917, 10.207], [3.841, 3.841, 0.68], [5.762, 3.841, 2.04], [5.762, 5.761, 3.401], [3.837, 5.765, 4.756], [3.817, 3.841, 6.102], [5.762, 3.841, 7.482], [5.762, 5.785, 8.862], [3.837, 5.765, 10.207]]}}, "superlattice_before_relaxing": {"cell_A": [[7.682, 0.0, 0.0], [0.0, 7.682, 0.0], [0.0, 0.0, 32.981]], "symbols": ["Si", "Si", "Si", "Ge", "Si", "Si", "Si", "Si", "Ge", "Ge", "Ge", "Si", "Ge", "Si", "Si", "Si", "Si", "Ge", "Ge", "Si", "Si", "Si", "Si", "Ge", "Ge", "Si", "Ge", "Si", "Si", "Si", "Ge", "Si", "Si", "Si", "Si", "Ge", "Ge", "Ge", "Ge", "Si", "Si", "Ge", "Ge", "Si", "Ge", "Si", "Ge", "Si", "Si", "Si", "Si", "Si", "Si", "Si", "Si", "Si", "Si", "Si", "Si", "Si", "Si", "Si", "Si", "Si", "Si", "Si", "Si", "Si", "Si", "Si", "Si", "Si", "Si", "Si", "Si", "Si", "Si", "Ge", "Si", "Si", "Si", "Si", "Si", "Si", "Si", "Si", "Si", "Si", "Si", "Si", "Si", "Si", "Si", "Si", "Si", "Si"], "positions_A": [[0.033, 0.007, 0.662], [1.925, 0.021, 2.061], [1.949, 1.885, 3.474], [0.029, 1.89, 4.866], [0.002, 7.661, 6.277], [1.921, 7.675, 7.635], [1.9, 1.914, 8.992], [0.001, 1.896, 10.369], [7.665, 3.835, 0.662], [1.92, 3.821, 2.112], [1.921, 5.802, 3.504], [0.0, 5.789, 4.894], [0.01, 3.862, 6.278], [1.944, 3.847, 7.666], [1.927, 5.768, 9.018], [0.028, 5.786, 10.396], [3.809, 7.662, 0.678], [5.759, 7.673, 2.031], [5.731, 1.934, 3.473], [3.812, 1.915, 4.888], [3.837, 0.006, 6.261], [5.761, 0.019, 7.609], [5.782, 1.905, 8.991], [3.841, 1.891, 10.373], [3.859, 3.864, 0.68], [5.763, 3.849, 2.083], [5.761, 5.748, 3.503], [3.841, 5.765, 4.915], [3.829, 3.833, 6.262], [5.737, 3.82, 7.64], [5.755, 5.775, 9.019], [3.813, 5.79, 10.401], [0.033, 0.007, 11.766], [1.925, 0.021, 13.166], [1.949, 1.885, 14.579], [0.029, 1.89, 15.971], [7.665, 3.835, 11.767], [1.92, 3.821, 13.217], [1.921, 5.802, 14.609], [0.0, 5.789, 15.999], [3.809, 7.662, 11.783], [5.759, 7.673, 13.136], [5.731, 1.934, 14.577], [3.812, 1.915, 15.992], [3.859, 3.864, 11.784], [5.763, 3.849, 13.188], [5.761, 5.748, 14.608], [3.841, 5.765, 16.019], [0.003, 0.0, 17.342], [1.92, 0.0, 18.697], [1.92, 1.917, 20.053], [0.004, 1.917, 21.413], [0.001, 0.0, 22.779], [1.92, 0.0, 24.139], [1.92, 1.92, 25.498], [0.004, 1.917, 26.864], [7.682, 3.841, 17.337], [1.92, 3.841, 18.697], [1.92, 5.765, 20.053], [0.004, 5.765, 21.413], [0.024, 3.841, 22.759], [1.92, 3.841, 24.138], [1.92, 5.762, 25.498], [0.004, 5.765, 26.864], [3.838, 0.0, 17.342], [5.762, 0.0, 18.698], [5.762, 1.921, 20.058], [3.837, 1.917, 21.413], [3.84, 0.0, 22.779], [5.762, 7.682, 24.14], [5.762, 1.897, 25.519], [3.837, 1.917, 26.864], [3.841, 3.841, 17.337], [5.762, 3.841, 18.697], [5.762, 5.761, 20.058], [3.837, 5.765, 21.413], [3.817, 3.841, 22.759], [5.762, 3.841, 24.139], [5.762, 5.785, 25.519], [3.837, 5.765, 26.864], [0.003, 0.0, 28.225], [1.92, 0.0, 29.58], [1.92, 1.917, 30.935], [0.004, 1.917, 32.296], [7.682, 3.841, 28.219], [1.92, 3.841, 29.579], [1.92, 5.765, 30.935], [0.004, 5.765, 32.296], [3.838, 0.0, 28.225], [5.762, 0.0, 29.581], [5.762, 1.921, 30.941], [3.837, 1.917, 32.296], [3.841, 3.841, 28.219], [5.762, 3.841, 29.58], [5.762, 5.761, 30.941], [3.837, 5.765, 32.296]]}, "superlattice_after_relaxing": {"cell_A": [[7.682, 0.0, 0.0], [0.0, 7.682, 0.0], [0.0, 0.0, 32.981]], "symbols": ["Si", "Si", "Si", "Ge", "Si", "Si", "Si", "Si", "Ge", "Ge", "Ge", "Si", "Ge", "Si", "Si", "Si", "Si", "Ge", "Ge", "Si", "Si", "Si", "Si", "Ge", "Ge", "Si", "Ge", "Si", "Si", "Si", "Ge", "Si", "Si", "Si", "Si", "Ge", "Ge", "Ge", "Ge", "Si", "Si", "Ge", "Ge", "Si", "Ge", "Si", "Ge", "Si", "Si", "Si", "Si", "Si", "Si", "Si", "Si", "Si", "Si", "Si", "Si", "Si", "Si", "Si", "Si", "Si", "Si", "Si", "Si", "Si", "Si", "Si", "Si", "Si", "Si", "Si", "Si", "Si", "Si", "Ge", "Si", "Si", "Si", "Si", "Si", "Si", "Si", "Si", "Si", "Si", "Si", "Si", "Si", "Si", "Si", "Si", "Si", "Si"], "positions_A": [[0.029, 0.004, 0.683], [1.933, 0.019, 2.064], [1.952, 1.884, 3.479], [0.03, 1.889, 4.87], [0.003, 7.661, 6.28], [1.92, 7.675, 7.636], [1.9, 1.914, 8.989], [0.002, 1.896, 10.362], [7.661, 3.839, 0.686], [1.927, 3.824, 2.122], [1.926, 5.804, 3.512], [0.0, 5.79, 4.897], [0.01, 3.863, 6.28], [1.944, 3.847, 7.667], [1.927, 5.769, 9.016], [0.029, 5.786, 10.39], [3.813, 7.681, 0.664], [5.752, 7.678, 2.041], [5.728, 1.933, 3.485], [3.812, 1.915, 4.897], [3.837, 0.007, 6.267], [5.761, 0.02, 7.61], [5.782, 1.906, 8.989], [3.84, 1.89, 10.37], [3.863, 3.847, 0.676], [5.757, 3.847, 2.099], [5.756, 5.751, 3.511], [3.841, 5.766, 4.925], [3.829, 3.834, 6.268], [5.737, 3.82, 7.641], [5.755, 5.776, 9.017], [3.811, 5.792, 10.397], [0.033, 0.008, 11.758], [1.92, 0.022, 13.163], [1.945, 1.887, 14.576], [0.023, 1.912, 15.977], [7.666, 3.834, 11.758], [1.919, 3.82, 13.209], [1.914, 5.799, 14.602], [-0.001, 5.766, 16.008], [3.809, 7.662, 11.782], [5.764, 7.673, 13.129], [5.735, 1.937, 14.563], [3.819, 1.914, 15.976], [3.859, 3.864, 11.778], [5.765, 3.851, 13.176], [5.769, 5.746, 14.598], [3.842, 5.766, 15.996], [-0.005, -0.019, 17.373], [1.925, -0.004, 18.706], [1.922, 1.915, 20.06], [0.004, 1.916, 21.418], [-0.0, -0.001, 22.782], [1.92, -0.001, 24.14], [1.92, 1.92, 25.497], [0.004, 1.918, 26.861], [7.69, 3.857, 17.361], [1.924, 3.843, 18.715], [1.924, 5.765, 20.065], [0.002, 5.764, 21.417], [0.024, 3.84, 22.761], [1.92, 3.841, 24.139], [1.921, 5.761, 25.497], [0.004, 5.764, 26.86], [3.845, 0.002, 17.346], [5.755, 0.001, 18.718], [5.76, 1.923, 20.068], [3.837, 1.916, 21.42], [3.841, 0.0, 22.784], [5.762, 7.682, 24.142], [5.762, 1.896, 25.518], [3.837, 1.918, 26.862], [3.832, 3.837, 17.338], [5.757, 3.838, 18.7], [5.757, 5.757, 20.065], [3.838, 5.765, 21.423], [3.817, 3.84, 22.763], [5.762, 3.84, 24.14], [5.762, 5.785, 25.518], [3.837, 5.764, 26.861], [0.006, -0.0, 28.215], [1.92, 0.002, 29.574], [1.921, 1.922, 30.926], [0.001, 1.897, 32.28], [7.68, 3.841, 28.215], [1.919, 3.84, 29.568], [1.917, 5.762, 30.921], [0.006, 5.787, 32.286], [3.835, -0.0, 28.217], [5.763, -0.0, 29.56], [5.762, 1.909, 30.925], [3.841, 1.901, 32.277], [3.844, 3.841, 28.217], [5.763, 3.842, 29.581], [5.765, 5.775, 30.929], [3.836, 5.786, 32.271]]}, "run_times": ["r²SCAN+rVV10 relaxation of a strained layer in VASP, 2 runs (32 atoms): 702 to 1,036 s each on 16 vCPUs (AMD EPYC, Intel Xeon).", "r²SCAN and HSE06 levels of a strained layer in VASP, 2 runs (32 atoms): 730 to 1,057 s each on 16 vCPUs (AMD EPYC, Intel Xeon).", "r²SCAN levels of a strained layer, without and with spin–orbit coupling, in VASP, 2 runs (32 atoms): 376 to 632 s each on 16 vCPUs (AMD EPYC, Intel Xeon).", "r²SCAN relaxation of the superlattice in VASP (96 atoms): 364 s on 60 vCPUs (AMD EPYC)."]}